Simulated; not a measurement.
{"formula": "Bi2O3", "space_group": "P-42_1c", "property": "Raman spectrum", "method": {"name": "harmonic modes at Γ, from force constants, Born charges and Raman tensors by perturbation theory in r²SCAN, with Placzek's formula for a powder's areas at 532 nm and 300 K, off resonance", "program": "The DFT code, with our own scripts for the modes, their symmetries and their areas", "known_error": "In our tests on 40 insulators, half of 110 measured Raman lines were met within 1.4%, and nine in ten within 7%; the line of largest area was the one that is measured strongest in 8 of 10 crystals (whose spectra we took from memory), and no efficiency was set against a measured one."}, "notes": ["Strongest means of largest area. Widths aren't calculated, and a narrow line may stand taller.", "Only a few kinds of bond are examined in naming a mode's motion, so it may also stretch others.", "The vibrations are calculated without spin–orbit coupling, which can shift them with such heavy atoms.", "The remaining notes are on the crystal's structure and ground state.", "A real form can lie above another if it is made at high pressure or temperature. DFT can also misrank two forms, as r²SCAN puts rutile above anatase, and hcp Co above bcc.", "With spin–orbit coupling a gap in r²SCAN is usually too narrow, so it needn't be nearer the real one than the gap without."], "caution": "Some of these results are doubtful; see the notes after them.", "structure": {"cell": {"a": 7.851, "c": 5.637}, "sites": [["Bi", "8e", 0.0271, 0.2586, 0.243], ["O", "4d", 0, 0.5, 0.4018], ["O", "8e", 0.1794, 0.2111, 0.5467]], "relaxed_in": "r²SCAN", "starting_structure": "a measured one from the Crystallography Open Database"}, "values": {"lines_allowed_by_symmetry": 35, "strongest_line_cm-1": 316, "strongest_line_percent_of_area": 25, "strongest_line_efficiency_1e-9_per_cm_per_sr": 980, "total_efficiency_1e-9_per_cm_per_sr": 3800, "lines": [{"frequency_cm-1": 30, "symmetry": "B1", "area_percent_of_strongest": null, "kinetic_energy_and_motion": "Bi 88%"}, {"frequency_cm-1": 48, "symmetry": "E", "area_percent_of_strongest": null, "kinetic_energy_and_motion": "Bi 95%"}, {"frequency_cm-1": 51, "symmetry": "A1", "area_percent_of_strongest": 26, "kinetic_energy_and_motion": "Bi 95%"}, {"frequency_cm-1": 60, "symmetry": "E", "area_percent_of_strongest": 2, "kinetic_energy_and_motion": "Bi 83%, O 17%"}, {"frequency_cm-1": 71, "symmetry": "E", "area_percent_of_strongest": 3, "kinetic_energy_and_motion": "Bi 88%"}, {"frequency_cm-1": 80, "symmetry": "B1", "area_percent_of_strongest": 2, "kinetic_energy_and_motion": "Bi 94%"}, {"frequency_cm-1": 86, "symmetry": "A1", "area_percent_of_strongest": 93, "kinetic_energy_and_motion": "Bi 85%"}, {"frequency_cm-1": 87, "symmetry": "E", "area_percent_of_strongest": 11, "kinetic_energy_and_motion": "Bi 58%, O 42%"}, {"frequency_cm-1": 101, "symmetry": "E", "area_percent_of_strongest": "<1", "kinetic_energy_and_motion": "Bi 82%, O 18%"}, {"frequency_cm-1": 120, "symmetry": "B2", "area_percent_of_strongest": "<1", "kinetic_energy_and_motion": "Bi 79%, O 21%"}, {"frequency_cm-1": 123, "symmetry": "B1", "area_percent_of_strongest": 10, "kinetic_energy_and_motion": "Bi 89%"}, {"frequency_cm-1": 126, "symmetry": "A1", "area_percent_of_strongest": 24, "kinetic_energy_and_motion": "Bi 86%"}, {"frequency_cm-1": 145, "symmetry": "B2", "area_percent_of_strongest": "<1", "kinetic_energy_and_motion": "Bi 76%, O 24%"}, {"frequency_cm-1": 161, "symmetry": "E", "area_percent_of_strongest": "<1", "kinetic_energy_and_motion": "O 67%, Bi 33%"}, {"frequency_cm-1": 162, "symmetry": "A1", "area_percent_of_strongest": 12, "kinetic_energy_and_motion": "O 86%"}, {"frequency_cm-1": 179, "symmetry": "E", "area_percent_of_strongest": 1, "kinetic_energy_and_motion": "O 67%, Bi 33%"}, {"frequency_cm-1": 181, "symmetry": "B1", "area_percent_of_strongest": 1, "kinetic_energy_and_motion": "O 77%, Bi 23%"}, {"frequency_cm-1": 187, "symmetry": "B2", "area_percent_of_strongest": 1, "kinetic_energy_and_motion": "O 70%, Bi 30%"}, {"frequency_cm-1": 224, "symmetry": "E", "area_percent_of_strongest": 6, "kinetic_energy_and_motion": "O 96%"}, {"frequency_cm-1": 237, "symmetry": "E", "area_percent_of_strongest": 7, "kinetic_energy_and_motion": "O 83%, Bi 17%"}, {"frequency_cm-1": 264, "symmetry": "B1", "area_percent_of_strongest": 2, "kinetic_energy_and_motion": "O 99%; stretches Bi–O"}, {"frequency_cm-1": 270, "symmetry": "E", "area_percent_of_strongest": "<1", "kinetic_energy_and_motion": "O 96%; stretches Bi–O"}, {"frequency_cm-1": 280, "symmetry": "A1", "area_percent_of_strongest": 37, "kinetic_energy_and_motion": "O 98%; stretches Bi–O"}, {"frequency_cm-1": 311, "symmetry": "B2", "area_percent_of_strongest": "<1", "kinetic_energy_and_motion": "O 82%, Bi 18%"}, {"frequency_cm-1": 316, "symmetry": "A1", "area_percent_of_strongest": 100, "kinetic_energy_and_motion": "O 85%, Bi 15%"}, {"frequency_cm-1": 332, "symmetry": "B2", "area_percent_of_strongest": 2, "kinetic_energy_and_motion": "O 94%; stretches Bi–O"}, {"frequency_cm-1": 361, "symmetry": "E", "area_percent_of_strongest": 4, "kinetic_energy_and_motion": "O 97%; stretches Bi–O"}, {"frequency_cm-1": 459, "symmetry": "B1", "area_percent_of_strongest": "<1", "kinetic_energy_and_motion": "O 97%"}, {"frequency_cm-1": 467, "symmetry": "E", "area_percent_of_strongest": 3, "kinetic_energy_and_motion": "O 98%; stretches Bi–O"}, {"frequency_cm-1": 477, "symmetry": "A1", "area_percent_of_strongest": 41, "kinetic_energy_and_motion": "O 98%; stretches Bi–O"}, {"frequency_cm-1": 506, "symmetry": "E", "area_percent_of_strongest": 1, "kinetic_energy_and_motion": "O 97%; stretches Bi–O"}, {"frequency_cm-1": 553, "symmetry": "B2", "area_percent_of_strongest": "<1", "kinetic_energy_and_motion": "O 98%; stretches Bi–O"}, {"frequency_cm-1": 558, "symmetry": "B1", "area_percent_of_strongest": "<1", "kinetic_energy_and_motion": "O 97%; stretches Bi–O"}, {"frequency_cm-1": 612, "symmetry": "E", "area_percent_of_strongest": "<1", "kinetic_energy_and_motion": "O 97%; stretches Bi–O"}, {"frequency_cm-1": 634, "symmetry": "E", "area_percent_of_strongest": "<1", "kinetic_energy_and_motion": "O 97%; stretches Bi–O"}], "optical_modes_by_where_symmetry_allows_them": {"Raman": "7A1 + 7B1", "Raman and infrared": "6B2 + 15E", "neither Raman nor infrared": "7A2"}, "mean_electronic_permittivity": 5.71}, "ground_state": {"method": "r²SCAN", "program": "dft", "energy_above_hull_meV_per_atom": 8, "magnetic_order": "none"}, "notes_on_the_results": {"notes": ["Its lines under 50 cm⁻¹ aren't counted among the strongest, in the shares or in the efficiencies. They lie close to the laser's own line, and their areas go nearly as the inverse square of an unsure frequency. As calculated, and in percent of the strongest line above 50 cm⁻¹, those areas are under 1 at 30 and 4 at 48 cm⁻¹.", "The line at 86 cm⁻¹ is 93% as strong as the strongest, so a small error could make them change places.", "In the vibration at 316 cm⁻¹, with the largest move of an atom taken as 0.1 Å, the first-order changes of length include −0.03 to +0.05 Å for Bi–O (2.11 to 2.38 Å long, and changing most at 2.11).", "For the three strongest lines above 50 cm⁻¹, the sites with at least 15% of the kinetic energy are: O1 (73%) and Bi (15%) in the A1 line at 316 cm⁻¹; Bi (85%) in the A1 line at 86 cm⁻¹; O2 (96%) in the A1 line at 477 cm⁻¹. An element's sites are numbered in the structure's order.", "With a least direct gap of only 2.10 eV in r²SCAN, the Raman strengths are rough, and in our test a gap of 1.2 eV gave ZnO the wrong strongest line. They grow fast as a gap narrows, so any error in the gap shows in them, and a laser of 2.33 eV that is near the real gap, or above it, gives other strengths, by resonance.", "Polar modes are given at their transverse frequencies, with only the Raman area that is scattered within about 15 cm⁻¹ of those. Their longitudinal and oblique waves scatter at other frequencies, up to 646 cm⁻¹, and are left out of the lines, the total and the shares.", "A separate calculation of its harmonic spectrum, by frozen waves, found no imaginary mode at its own wavevectors.", "The remaining notes are on the crystal's structure and ground state.", "The crystal lies 8 meV per atom above another structure of this formula, a measured one (COD 1526458) in space group P2_1/c.", "Without spin–orbit coupling, a wide gap in r²SCAN of an oxide of Bi is typically within about 10% of the measured edge of absorption."]}, "run_times": {"this_property": ["r²SCAN DFPT Γ-point phonons, permittivity and Born charges with their ground state (20 atoms, 48 k-points, further k-points of its own for the field's response): 80 s on 16 vCPUs (AMD EPYC).", "r²SCAN DFPT Raman tensors and χ⁽²⁾ with their ground state (20 atoms, 36 k-points, 80-point k-mesh for the density and further k-points of its own for the field's response): 2.1 min on 16 vCPUs (AMD EPYC).", "Together these used 55 vCPU-minutes."]}}